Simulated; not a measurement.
{"material": "Cu₆Sn₅ with Pt on 1 of 12 Cu sites and Bi on 4 of 10 Sn sites", "family": "alloyed compounds of solder joints and wire bonds", "design": {"compound": "Cu6Sn5", "pad_additive": "Pt", "pad_percent": 10, "solder_additive": "Bi", "solder_percent": 40}, "formula": "Cu11PtSn6Bi4", "started_from": "a measured structure of the plain compound (Larsson et al., Acta Crystallographica B, 1994; Crystallography Open Database 2101211)", "space_group_of_that_start": "C2/c", "method": "r²SCAN, at 0 K, with the cell and atoms relaxed and without spin–orbit coupling", "check_against_measurements": {"summary": "For plain compounds the change of volume passed its check against diffraction, where differences between two missed by 1.6 percentage points (root mean square, 106 crystals), or 2.1 for those of Fe and Co (19). So did an additive's effect on it in alloys without Fe or Co, missing by 0.8 in 10 series. The heat was compared with calorimetry on 52 crystals, and on 11 additions, whose effects it missed by 3.7 kJ for each mole of atoms, against a bar of 2.5, and the energy above rivals is unchecked.", "properties": {"change of volume": {"bar": "missed, with an error in an additive's effect of 1.01 percentage points in alloys with Fe or Co, the only ones that missed, against a bar of 1 and 1.7 for predicting no change", "least_change_taken_as_resolved": "2.2 percentage points"}, "heat of reaction": {"bar": "missed, with an error in a change of 11 kJ for each mole of atoms, against a bar of 8 and 27 for predicting no change", "least_change_taken_as_resolved": "11.1 kJ/mol of atoms"}}}, "warnings": "The compound is in the lowest of the ordered structures that were tried, which isn't always the one that is known, and it may form only when hot or under pressure. Most measured compounds of Cu, Ni, Fe and Co give out more heat than is calculated, so a positive heat needn't mean that one doesn't form. The rivals are the elements and a list of binary compounds, calculated in the same way, with no solid solutions or ternary compounds. Phonons aren't tested.", "volume_change_on_forming_from_the_solid_elements_percent": -8.42, "heat_of_formation_kJ_per_mole_of_atoms": -1.23, "energy_above_its_rivals_kJ_per_mole_of_atoms": 7.46, "rivals_lowest_mixture_by_shares_of_the_atoms": {"Cu": 0.318, "Bi": 0.182, "CuSn": 0.364, "PtSn2": 0.136}, "largest_move_of_an_atom_on_relaxing_angstrom": 0.22, "largest_strain_of_the_cells_shape_percent": 1.0, "passes_the_test_of_stability": false, "test_of_stability": "On relaxing, no atom moves by over 0.6 Å and the cell's shape strains by at most 12%. The crystal also lies at most 5 kJ for each mole of atoms above its rivals, or, if the compound without additives already lies above its own rivals, at most 5 kJ more than that.", "volume_cubic_angstrom_per_atom": 18.897, "density_g_per_cm3": 9.755, "structure_before_relaxing": {"cell_angstrom": [[6.7472, 0.0, 0.0], [2.6493, 6.2053, 0.0], [1.2833, 0.8475, 9.9228]], "symbols": ["Cu", "Cu", "Cu", "Cu", "Cu", "Cu", "Cu", "Cu", "Cu", "Cu", "Cu", "Pt", "Sn", "Sn", "Sn", "Sn", "Bi", "Bi", "Bi", "Bi", "Sn", "Sn"], "fractional_positions": [[0.0, 0.0, 0.0], [-0.0, 0.0, 0.5], [0.1667, 0.8333, 0.25], [0.8333, 0.1667, 0.75], [0.3862, 0.4138, 0.2], [0.6138, 0.5862, 0.8], [0.5862, 0.6138, 0.3], [0.4138, 0.3862, 0.7], [0.811, 0.7972, 0.8917], [0.189, 0.2028, 0.1083], [0.2028, 0.189, 0.6083], [0.7972, 0.811, 0.3917], [0.8057, 0.1943, 0.25], [0.1943, 0.8057, 0.75], [0.2389, 0.5445, 0.4666], [0.7611, 0.4555, 0.5334], [0.4555, 0.7611, 0.0334], [0.5445, 0.2389, 0.9666], [0.9551, 0.6217, 0.1442], [0.0449, 0.3783, 0.8558], [0.3783, 0.0449, 0.3558], [0.6217, 0.9551, 0.6442]]}, "structure_after_relaxing": {"cell_angstrom": [[6.7488, -0.0109, -0.0375], [2.6401, 6.1678, -0.0013], [1.2259, 0.8639, 9.9756]], "symbols": ["Cu", "Cu", "Cu", "Cu", "Cu", "Cu", "Cu", "Cu", "Cu", "Cu", "Cu", "Pt", "Sn", "Sn", "Sn", "Sn", "Bi", "Bi", "Bi", "Bi", "Sn", "Sn"], "fractional_positions": [[-7e-05, 0.00121, 0.00143], [0.01323, 0.00264, 0.50112], [0.16289, 0.84655, 0.26007], [0.84328, 0.15641, 0.73775], [0.36557, 0.4206, 0.21815], [0.63265, 0.57654, 0.78125], [0.56026, 0.61665, 0.30684], [0.43276, 0.37938, 0.68872], [0.82795, 0.80715, 0.87311], [0.17478, 0.19521, 0.12659], [0.20321, 0.19048, 0.60441], [0.79471, 0.81138, 0.40145], [0.79183, 0.19305, 0.25753], [0.21055, 0.80418, 0.74003], [0.21782, 0.55714, 0.47135], [0.77607, 0.43709, 0.52546], [0.43886, 0.76697, 0.02951], [0.56029, 0.23133, 0.97188], [0.93898, 0.63738, 0.14562], [0.0593, 0.36584, 0.85253], [0.37018, 0.05483, 0.36073], [0.62491, 0.94798, 0.64447]]}, "additives_sites": "One ordered arrangement, the lowest that the learned potential PET-MAD found on relaxing candidates. It also gave the starting volume.", "run_times": ["search of arrangements with the learned potential PET-MAD (22 atoms): 59 s on 16 vCPUs (AMD EPYC).", "r²SCAN relaxation of the cell (22 atoms): 761 s on 16 vCPUs (Intel Xeon).", "r²SCAN relaxation of the cell (22 atoms): 587 s on 60 vCPUs (AMD EPYC).", "r²SCAN bands in the DFT code (22 atoms): 125 s on 60 vCPUs (AMD EPYC)."]}